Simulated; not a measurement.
{"material": "amorphous Mg₁O₀.₇₃N₀.₁₈ on monolayer WSe₂", "family": "amorphous insulators on monolayer channels", "design": {"channel": "WSe2", "host": "Mg", "guest": null, "share": 0.3, "nitrogen": 0.2}, "what": "one periodic stack of amorphous Mg₁O₀.₇₃N₀.₁₈ and monolayer WSe₂, with two interfaces", "formula": "Mg84W12H8N16O64Se24", "method": "A stack is periodic, with one perfect trigonal prismatic sheet of 12 formula units between the two faces of a film of the insulator. The film was melted and quenched alone by the learned potential PET-MAD, with every mass set to 25 u, and four hydrogens on each face, which extra anions balance (two H₂O in an oxide). Restraints kept it within 21 Å, the anions apart, and each hydrogen on an anion near its face. That potential, with D3's dispersion, laid the sheet on the film and set the stack's height. Then r²SCAN+rVV10 relaxed its atoms for up to about eight steps at Γ, and r²SCAN at one other k-point lined up the sheet and the film's middle by the potentials at their atoms. The insulator's edges are medians over 6 cells of the glass alone, which PET-MAD quenched and r²SCAN relaxed. They are from PBE0 with 1/ε∞ of exact exchange, in one snapshot of PET-MAD's zero-point and 300 K vibrations. The sheet is cut from the 2H crystal, as r²SCAN+rVV10 relaxes that. Its edges are the free sheet's in HSE06, each moved as spin–orbit coupling moves r²SCAN's. The code is our DFT code, but for the crystal, the spin–orbit shifts and the glass's ε∞, which are VASP's.", "check_against_measurements": {"summary": "This method failed its check, against 20 barriers for holes by photoemission on MoS₂ and WS₂ of one or more layers. A change of insulator was 1.31 eV off (root mean square), where 0.5 was allowed and predicting no change gives 1.28. The values were 1.0 eV off, and the worst, one each of TiO₂ and ZnO, 2.5 eV. Three changes of channel on silica were 0.95 eV off, against 0.57. Six conduction edges by internal photoemission were from 0.4 eV too low to 1.4 eV too high. These figures are from before hydrogen was tethered to the anions in the melt. The channel's gap, which the barrier for electrons subtracts, is unchecked, as are the density, the permittivity and the bonds.", "properties": {}}, "caveats": ["The barriers rest on the dipoles of the film's faces, which the potential and the assumed amount of hydrogen set, and the standard errors leave that out. The potential feels no long-range field, and nothing keeps a film unpolarised. So a stack's barriers are for the film's middle, between faces whose own can differ by 2 eV. An insulator that is grown on a sheet may meet it quite differently, and its screening of the sheet's gap isn't included.", "A stack has a gap if r²SCAN gives it over 0.3 eV at its one k-point. The others are averaged in, and the mean is unsound if they are the majority.", "By our own rule, a cell is partly crystallised if its cations' strongest Bragg peak is over half a perfect crystal's. Glassy ones have 0.15 to 0.4 of it, and some lie between.", "The hybrid's gaps of these glasses can miss those of real films by about 2 eV either way. Silica's is 9.9 eV against a measured 8.9 (Afanas'ev and Stesmans, 2000).", "The quick quench leaves defects in some films, such as molecules of water, or silicon with under four anions."], "this_stack": {"electron_barrier_ev": 1.594, "hole_barrier_ev": 0.462, "r2scan_gap_at_one_k_point_ev": 0.824}, "mean_of_all_stacks": {"electron_barrier_ev": 1.751, "hole_barrier_ev": 0.305, "percent_with_a_gap": 93.75}, "partly_crystallised": false, "strongest_bragg_peak_of_the_cations": 0.234, "closest_pair_across_without_hydrogen": {"atoms": "Se–O", "angstrom": 2.69}, "hydrogens_on_no_anion": 0, "quench_ps": 15.0, "structure_from_learned_potential": {"lattice_angstrom": [[11.424, 0.0, 0.0], [-5.712, 9.894, 0.0], [0.0, 0.0, 27.328]], "sites_fractional": [["W", 0.1395, 0.6539, 0.0629], ["Se", 0.8067, 0.3207, 0.002], ["Se", 0.8085, 0.3215, 0.1244], ["W", 0.3056, 0.9879, 0.0638], ["Se", 0.9736, 0.6549, 0.0019], ["Se", 0.9752, 0.6551, 0.1237], ["W", 0.1398, 0.1543, 0.0629], ["Se", 0.8079, 0.8224, 0.0026], ["Se", 0.8052, 0.8203, 0.1239], ["W", 0.3068, 0.4875, 0.0615], ["Se", 0.9734, 0.1544, 0.0019], ["Se", 0.9741, 0.1555, 0.124], ["W", 0.4738, 0.8211, 0.0623], ["Se", 0.1396, 0.4881, 0.0012], ["Se", 0.1418, 0.488, 0.1234], ["W", 0.4722, 0.3198, 0.063], ["Se", 0.14, 0.9875, 0.0025], ["Se", 0.1395, 0.9883, 0.1245], ["W", 0.6389, 0.6554, 0.0623], ["Se", 0.3074, 0.3196, 0.0013], ["Se", 0.3063, 0.322, 0.1231], ["W", 0.8075, 0.989, 0.0634], ["Se", 0.4738, 0.6551, 0.0007], ["Se", 0.4712, 0.6535, 0.1222], ["W", 0.6422, 0.1547, 0.0637], ["Se", 0.3055, 0.822, 0.003], ["Se", 0.3073, 0.8204, 0.1239], ["W", 0.8092, 0.4877, 0.0632], ["Se", 0.475, 0.1537, 0.0032], ["Se", 0.4741, 0.1545, 0.1239], ["W", 0.9741, 0.8214, 0.0634], ["Se", 0.6413, 0.4875, 0.0035], ["Se", 0.6393, 0.4882, 0.1226], ["W", 0.9737, 0.3214, 0.0627], ["Se", 0.6414, 0.9884, 0.0023], ["Se", 0.6393, 0.9859, 0.1241], ["Mg", 0.914, 0.1054, 0.8083], ["Mg", 0.3603, 0.9184, 0.3886], ["Mg", 0.8256, 0.8121, 0.8327], ["O", 0.13, 0.3553, 0.4978], ["O", 0.0919, 0.903, 0.2892], ["Mg", 0.3152, 0.1514, 0.3721], ["Mg", 0.8926, 0.6706, 0.5588], ["O", 0.29, 0.8696, 0.5556], ["Mg", 0.0173, 0.3405, 0.7327], ["Mg", 0.1303, 0.6849, 0.7028], ["Mg", 0.0999, 0.0684, 0.3128], ["Mg", 0.3278, 0.8667, 0.7933], ["Mg", 0.0476, 0.8071, 0.3579], ["Mg", 0.5721, 0.1213, 0.2977], ["O", 0.3952, 0.3035, 0.7979], ["N", 0.0841, 0.4936, 0.6829], ["N", 0.3834, 0.567, 0.8396], ["Mg", 0.1374, 0.745, 0.5104], ["Mg", 0.6113, 0.902, 0.8712], ["O", 0.4892, 0.85, 0.401], ["Mg", 0.0467, 0.4517, 0.5315], ["O", 0.855, 0.2984, 0.5009], ["Mg", 0.6267, 0.0682, 0.7792], ["Mg", 0.1277, 0.0881, 0.651], ["O", 0.7917, 0.0701, 0.8656], ["O", 0.4722, 0.431, 0.2338], ["Mg", 0.6482, 0.9922, 0.3669], ["N", 0.9982, 0.4515, 0.3863], ["O", 0.8149, 0.0756, 0.6566], ["Mg", 0.0947, 0.3673, 0.4261], ["Mg", 0.213, 0.2, 0.7527], ["Mg", 0.5624, 0.6568, 0.6498], ["N", 0.459, 0.3066, 0.4122], ["Mg", 0.1444, 0.4332, 0.6224], ["O", 0.765, 0.8151, 0.2669], ["O", 0.2448, 0.567, 0.5712], ["Mg", 0.3565, 0.3143, 0.6406], ["O", 0.2257, 0.7649, 0.8547], ["Mg", 0.9159, 0.4564, 0.6362], ["O", 0.2203, 0.4991, 0.2992], ["O", 0.0502, 0.9201, 0.6159], ["O", 0.4081, 0.0614, 0.3412], ["Mg", 0.4262, 0.8668, 0.6912], ["O", 0.7601, 0.8076, 0.6788], ["O", 0.2575, 0.8122, 0.655], ["O", 0.9177, 0.4138, 0.2816], ["Mg", 0.385, 0.541, 0.2647], ["O", 0.5161, 0.8889, 0.8086], ["Mg", 0.6426, 0.6421, 0.2246], ["N", 0.3304, 0.0865, 0.8896], ["Mg", 0.7217, 0.8652, 0.523], ["Mg", 0.8196, 0.9932, 0.2991], ["O", 0.3907, 0.2549, 0.7036], ["O", 0.688, 0.775, 0.8849], ["O", 0.4571, 0.8456, 0.9121], ["Mg", 0.6132, 0.305, 0.3709], ["Mg", 0.5805, 0.8023, 0.2749], ["Mg", 0.0361, 0.9922, 0.5467], ["Mg", 0.4554, 0.4841, 0.3775], ["O", 0.4145, 0.4541, 0.509], ["O", 0.9884, 0.7335, 0.7244], ["Mg", 0.7902, 0.4347, 0.4995], ["Mg", 0.9085, 0.7688, 0.2703], ["N", 0.8526, 0.6436, 0.3303], ["O", 0.9272, 0.1822, 0.4274], ["O", 0.1077, 0.006, 0.387], ["Mg", 0.4818, 0.2553, 0.8543], ["N", 0.8365, 0.201, 0.7599], ["Mg", 0.5403, 0.2955, 0.5825], ["Mg", 0.4945, 0.1821, 0.4569], ["O", 0.4782, 0.6074, 0.7227], ["Mg", 0.9009, 0.2743, 0.338], ["O", 0.9051, 0.5198, 0.8099], ["Mg", 0.7245, 0.1695, 0.688], ["Mg", 0.2252, 0.9232, 0.6126], ["Mg", 0.231, 0.2994, 0.5446], ["O", 0.7992, 0.6031, 0.2262], ["Mg", 0.1306, 0.6457, 0.4141], ["Mg", 0.7469, 0.247, 0.5646], ["O", 0.1107, 0.1618, 0.8205], ["O", 0.6774, 0.7474, 0.5816], ["O", 0.2818, 0.2299, 0.3121], ["O", 0.6149, 0.3164, 0.2988], ["O", 0.7331, 0.5792, 0.5097], ["Mg", 0.1556, 0.9754, 0.4565], ["Mg", 0.9259, 0.0237, 0.4009], ["O", 0.3618, 0.1356, 0.6102], ["O", 0.8163, 0.8828, 0.461], ["Mg", 0.3047, 0.304, 0.4566], ["O", 0.0598, 0.0451, 0.7165], ["Mg", 0.8768, 0.5485, 0.3891], ["O", 0.2591, 0.9984, 0.7808], ["Mg", 0.6913, 0.4735, 0.6532], ["N", 0.6865, 0.2945, 0.635], ["Mg", 0.3381, 0.583, 0.5065], ["Mg", 0.3315, 0.679, 0.879], ["Mg", 0.8256, 0.2869, 0.4281], ["Mg", 0.9412, 0.1818, 0.4976], ["Mg", 0.4383, 0.1568, 0.7615], ["Mg", 0.4925, 0.4373, 0.7445], ["Mg", 0.0363, 0.6887, 0.8393], ["O", 0.5304, 0.4619, 0.6145], ["Mg", 0.0914, 0.552, 0.3193], ["Mg", 0.6268, 0.7865, 0.4287], ["O", 0.2378, 0.6659, 0.472], ["Mg", 0.4434, 0.7018, 0.7842], ["Mg", 0.3423, 0.9201, 0.9012], ["Mg", 0.3655, 0.6851, 0.3494], ["O", 0.6307, 0.6189, 0.4132], ["Mg", 0.4143, 0.846, 0.4734], ["N", 0.5037, 0.6349, 0.325], ["O", 0.6374, 0.99, 0.2938], ["Mg", 0.8633, 0.9968, 0.7132], ["O", 0.7008, 0.6385, 0.8033], ["Mg", 0.2725, 0.9227, 0.2943], ["Mg", 0.2701, 0.5431, 0.7191], ["Mg", 0.2648, 0.3703, 0.8209], ["O", 0.7544, 0.8985, 0.3662], ["Mg", 0.9533, 0.1735, 0.6074], ["O", 0.5293, 0.7704, 0.4958], ["O", 0.5958, 0.2136, 0.8101], ["Mg", 0.7826, 0.4816, 0.2837], ["N", 0.5248, 0.0601, 0.7162], ["Mg", 0.3335, 0.7518, 0.5991], ["Mg", 0.6869, 0.7173, 0.7415], ["Mg", 0.8639, 0.7402, 0.4638], ["O", 0.9524, 0.3397, 0.592], ["O", 0.0095, 0.8453, 0.8303], ["Mg", 0.4357, 0.2644, 0.2718], ["Mg", 0.7934, 0.3277, 0.8037], ["Mg", 0.0659, 0.9044, 0.7591], ["N", 0.3443, 0.9823, 0.4565], ["O", 0.5022, 0.7968, 0.6398], ["O", 0.4108, 0.0746, 0.2473], ["N", 0.1667, 0.2631, 0.6179], ["O", 0.304, 0.7249, 0.7443], ["O", 0.2609, 0.3905, 0.3988], ["O", 0.1971, 0.3674, 0.751], ["Mg", 0.4872, 0.1616, 0.6657], ["O", 0.9735, 0.5712, 0.5296], ["Mg", 0.9151, 0.7721, 0.6623], ["O", 0.6773, 0.5315, 0.7167], ["Mg", 0.7054, 0.7045, 0.3454], ["N", 0.9863, 0.1563, 0.3224], ["O", 0.8682, 0.6048, 0.6263], ["O", 0.7357, 0.4079, 0.429], ["O", 0.5002, 0.6861, 0.2205], ["O", 0.0031, 0.7176, 0.4249], ["Mg", 0.5627, 0.5785, 0.8564], ["O", 0.014, 0.83, 0.5139], ["Mg", 0.7053, 0.8977, 0.6264], ["O", 0.5631, 0.4265, 0.8886], ["N", 0.219, 0.7542, 0.346], ["Mg", 0.1741, 0.0346, 0.8436], ["O", 0.7064, 0.1885, 0.3687], ["O", 0.812, 0.915, 0.7781], ["N", 0.208, 0.1325, 0.5066], ["Mg", 0.579, 0.5713, 0.5493], ["O", 0.8807, 0.0436, 0.552], ["Mg", 0.3517, 0.0613, 0.5308], ["Mg", 0.5994, 0.4689, 0.4553], ["Mg", 0.8241, 0.5902, 0.7649], ["N", 0.5858, 0.2418, 0.522], ["Mg", 0.1805, 0.3276, 0.3301], ["H", 0.4172, 0.0652, 0.2124], ["H", 0.8302, 0.5906, 0.1948], ["H", 0.9395, 0.3872, 0.2511], ["H", 0.437, 0.4091, 0.2008], ["H", 0.7116, 0.784, 0.9191], ["H", 0.8306, 0.1132, 0.8963], ["H", 0.3201, 0.1245, 0.9221], ["H", 0.5963, 0.4339, 0.9213]]}, "structure_after_r2scan": {"lattice_angstrom": [[11.424, 0.0, 0.0], [-5.712, 9.894, 0.0], [0.0, 0.0, 27.328]], "sites_fractional": [["W", 0.1299, 0.7377, 0.0646], ["Se", 0.7978, 0.4057, 0.0036], ["Se", 0.798, 0.4036, 0.1254], ["W", 0.2971, 0.0729, 0.0645], ["Se", 0.9634, 0.7386, 0.0036], ["Se", 0.9652, 0.7395, 0.126], ["W", 0.1307, 0.2382, 0.065], ["Se", 0.7968, 0.9051, 0.0046], ["Se", 0.798, 0.907, 0.1265], ["W", 0.3004, 0.5747, 0.0658], ["Se", 0.9647, 0.2385, 0.0035], ["Se", 0.9642, 0.2389, 0.126], ["W", 0.4653, 0.9033, 0.064], ["Se", 0.133, 0.5723, 0.0037], ["Se", 0.1308, 0.5724, 0.1262], ["W", 0.4639, 0.4053, 0.0656], ["Se", 0.1303, 0.0722, 0.0034], ["Se", 0.1314, 0.0722, 0.1264], ["W", 0.6282, 0.7392, 0.0661], ["Se", 0.2986, 0.4065, 0.0043], ["Se", 0.2966, 0.4059, 0.1265], ["W", 0.7973, 0.0732, 0.0649], ["Se", 0.4649, 0.7373, 0.0034], ["Se", 0.4643, 0.74, 0.128], ["W", 0.6307, 0.238, 0.0645], ["Se", 0.2977, 0.9052, 0.004], ["Se", 0.2981, 0.9047, 0.1249], ["W", 0.7978, 0.5724, 0.065], ["Se", 0.4648, 0.2405, 0.004], ["Se", 0.4643, 0.237, 0.1258], ["W", 0.965, 0.9058, 0.0651], ["Se", 0.6298, 0.5732, 0.0047], ["Se", 0.6304, 0.5732, 0.126], ["W", 0.9653, 0.4053, 0.0646], ["Se", 0.6306, 0.0715, 0.003], ["Se", 0.6299, 0.0709, 0.1258], ["Mg", 0.9278, 0.1045, 0.8074], ["Mg", 0.3516, 0.8839, 0.386], ["Mg", 0.8388, 0.8112, 0.8316], ["O", 0.1289, 0.3337, 0.4984], ["O", 0.0788, 0.8695, 0.2881], ["Mg", 0.3085, 0.1154, 0.3727], ["Mg", 0.8844, 0.6456, 0.5582], ["O", 0.2913, 0.8513, 0.5529], ["Mg", 0.0318, 0.337, 0.732], ["Mg", 0.1432, 0.6799, 0.7017], ["Mg", 0.0906, 0.0355, 0.3134], ["Mg", 0.3508, 0.8763, 0.7885], ["Mg", 0.0355, 0.7731, 0.357], ["Mg", 0.5588, 0.0849, 0.2939], ["O", 0.4163, 0.3113, 0.8016], ["N", 0.0949, 0.4883, 0.682], ["N", 0.3976, 0.568, 0.8411], ["Mg", 0.1308, 0.7158, 0.512], ["Mg", 0.6261, 0.9018, 0.8736], ["O", 0.4766, 0.8107, 0.3982], ["Mg", 0.0407, 0.4266, 0.5309], ["O", 0.8497, 0.2711, 0.502], ["Mg", 0.6432, 0.0672, 0.7823], ["Mg", 0.1528, 0.0786, 0.6479], ["O", 0.8061, 0.0671, 0.866], ["O", 0.4515, 0.3875, 0.2335], ["Mg", 0.6338, 0.9565, 0.3644], ["N", 0.9878, 0.4196, 0.3861], ["O", 0.8233, 0.0683, 0.6577], ["Mg", 0.0899, 0.3407, 0.4261], ["Mg", 0.228, 0.1987, 0.752], ["Mg", 0.5789, 0.6547, 0.6483], ["N", 0.4524, 0.2772, 0.4104], ["Mg", 0.1522, 0.4232, 0.6215], ["O", 0.7544, 0.7823, 0.2654], ["O", 0.2512, 0.5556, 0.5706], ["Mg", 0.3649, 0.3139, 0.6445], ["O", 0.2455, 0.7738, 0.8519], ["Mg", 0.9238, 0.4458, 0.6352], ["O", 0.2087, 0.4664, 0.2987], ["O", 0.0576, 0.9055, 0.6151], ["O", 0.3978, 0.0263, 0.3381], ["Mg", 0.442, 0.8615, 0.6896], ["O", 0.7761, 0.8033, 0.6769], ["O", 0.2726, 0.8039, 0.6536], ["O", 0.9082, 0.3792, 0.2813], ["Mg", 0.3632, 0.5004, 0.26], ["O", 0.5309, 0.886, 0.8112], ["Mg", 0.6182, 0.5898, 0.2359], ["N", 0.3439, 0.0927, 0.891], ["Mg", 0.7162, 0.842, 0.5221], ["Mg", 0.809, 0.96, 0.2978], ["O", 0.4097, 0.2592, 0.707], ["O", 0.7025, 0.7738, 0.8852], ["O", 0.4698, 0.8515, 0.9142], ["Mg", 0.605, 0.2713, 0.3689], ["Mg", 0.5684, 0.7693, 0.2689], ["Mg", 0.0346, 0.9667, 0.5468], ["Mg", 0.4477, 0.4479, 0.3732], ["O", 0.4136, 0.4306, 0.5074], ["O", 0.0042, 0.7318, 0.7246], ["Mg", 0.7802, 0.4047, 0.5001], ["Mg", 0.8962, 0.7327, 0.2688], ["N", 0.8409, 0.6085, 0.3295], ["O", 0.9249, 0.1546, 0.4288], ["O", 0.0983, 0.9729, 0.3865], ["Mg", 0.5007, 0.2626, 0.8579], ["N", 0.8506, 0.2022, 0.761], ["Mg", 0.535, 0.2706, 0.5845], ["Mg", 0.5037, 0.1605, 0.4548], ["O", 0.4946, 0.6092, 0.7227], ["Mg", 0.8914, 0.2414, 0.3381], ["O", 0.9196, 0.5219, 0.8105], ["Mg", 0.7323, 0.1608, 0.6895], ["Mg", 0.2329, 0.9089, 0.611], ["Mg", 0.2341, 0.2771, 0.5445], ["O", 0.7796, 0.561, 0.2271], ["Mg", 0.1214, 0.6153, 0.4133], ["Mg", 0.7443, 0.222, 0.567], ["O", 0.1246, 0.1629, 0.8194], ["O", 0.6838, 0.728, 0.5805], ["O", 0.2722, 0.1967, 0.3133], ["O", 0.604, 0.2797, 0.2967], ["O", 0.7269, 0.5529, 0.5083], ["Mg", 0.151, 0.9488, 0.4562], ["Mg", 0.9161, 0.9939, 0.4006], ["O", 0.3546, 0.1198, 0.6177], ["O", 0.8097, 0.8552, 0.4608], ["Mg", 0.3004, 0.2769, 0.4551], ["O", 0.0792, 0.044, 0.714], ["Mg", 0.8653, 0.5149, 0.3894], ["O", 0.2738, 0.005, 0.7814], ["Mg", 0.6954, 0.4593, 0.6535], ["N", 0.6869, 0.2779, 0.636], ["Mg", 0.3318, 0.5565, 0.5054], ["Mg", 0.3488, 0.6879, 0.8769], ["Mg", 0.8202, 0.256, 0.4287], ["Mg", 0.9396, 0.1569, 0.4991], ["Mg", 0.4565, 0.1634, 0.7655], ["Mg", 0.5111, 0.4413, 0.7468], ["Mg", 0.0568, 0.6946, 0.8358], ["O", 0.5359, 0.4473, 0.6142], ["Mg", 0.0796, 0.5196, 0.3189], ["Mg", 0.6186, 0.7578, 0.4285], ["O", 0.2288, 0.6391, 0.4715], ["Mg", 0.4569, 0.7003, 0.7843], ["Mg", 0.3582, 0.9273, 0.8981], ["Mg", 0.3552, 0.6438, 0.3467], ["O", 0.6154, 0.5888, 0.4109], ["Mg", 0.4051, 0.819, 0.4723], ["N", 0.4969, 0.5961, 0.317], ["O", 0.6248, 0.9544, 0.2908], ["Mg", 0.8819, 0.9911, 0.7109], ["O", 0.7118, 0.637, 0.8027], ["Mg", 0.2589, 0.8865, 0.2925], ["Mg", 0.2846, 0.5423, 0.7177], ["Mg", 0.279, 0.3716, 0.8205], ["O", 0.7439, 0.8677, 0.3655], ["Mg", 0.9635, 0.1623, 0.6091], ["O", 0.5239, 0.7481, 0.4956], ["O", 0.6128, 0.215, 0.814], ["Mg", 0.7736, 0.445, 0.2836], ["N", 0.5303, 0.0501, 0.7211], ["Mg", 0.346, 0.7413, 0.5973], ["Mg", 0.7016, 0.7179, 0.7403], ["Mg", 0.8608, 0.7148, 0.4635], ["O", 0.9565, 0.3239, 0.5928], ["O", 0.0237, 0.8471, 0.8298], ["Mg", 0.4211, 0.225, 0.2716], ["Mg", 0.8102, 0.3292, 0.8042], ["Mg", 0.0816, 0.9056, 0.7581], ["N", 0.3442, 0.961, 0.4524], ["O", 0.5196, 0.795, 0.6373], ["O", 0.3965, 0.0392, 0.2448], ["N", 0.1754, 0.2536, 0.6182], ["O", 0.3194, 0.723, 0.7436], ["O", 0.2561, 0.3678, 0.3974], ["O", 0.2149, 0.3679, 0.7501], ["Mg", 0.4899, 0.1511, 0.6702], ["O", 0.9646, 0.5435, 0.531], ["Mg", 0.9248, 0.7604, 0.6615], ["O", 0.6925, 0.5299, 0.7162], ["Mg", 0.6958, 0.6747, 0.3444], ["N", 0.9761, 0.124, 0.3216], ["O", 0.8727, 0.5909, 0.6266], ["O", 0.7237, 0.3715, 0.4295], ["O", 0.4861, 0.6433, 0.215], ["O", 0.9926, 0.6848, 0.424], ["Mg", 0.5759, 0.5766, 0.857], ["O", 0.0098, 0.8038, 0.5134], ["Mg", 0.7262, 0.8945, 0.6223], ["O", 0.5886, 0.4346, 0.8935], ["N", 0.2077, 0.72, 0.3445], ["Mg", 0.1883, 0.038, 0.8433], ["O", 0.6971, 0.1536, 0.3692], ["O", 0.8283, 0.9139, 0.7764], ["N", 0.2033, 0.107, 0.5063], ["Mg", 0.5765, 0.5492, 0.5488], ["O", 0.8751, 0.0197, 0.5553], ["Mg", 0.3536, 0.0398, 0.5255], ["Mg", 0.5887, 0.4432, 0.4544], ["Mg", 0.8382, 0.5892, 0.7643], ["N", 0.5757, 0.2107, 0.5236], ["Mg", 0.17, 0.2945, 0.3301], ["H", 0.3963, 0.0252, 0.21], ["H", 0.7942, 0.5388, 0.1945], ["H", 0.9316, 0.3516, 0.2512], ["H", 0.4302, 0.3703, 0.1992], ["H", 0.7288, 0.7843, 0.9191], ["H", 0.846, 0.1204, 0.8949], ["H", 0.3295, 0.1263, 0.9237], ["H", 0.6677, 0.4594, 0.9128]]}, "definitions": "The barrier for holes is the channel's valence edge less the insulator's, and that for electrons is the insulator's conduction edge less the channel's. By our own rule, the glass's valence edge passes over one filled level for every 20 anions, which in oxides usually puts it 0.2 to 0.7 eV under the highest, and with nitrogen can put it further. Its conduction edge passes over up to as many empty levels that are spread over fewer than ten atoms.", "run_times": ["r²SCAN and HSE06 on the channel in our DFT code, 2 runs (3 to 12 atoms): 24 to 45 s each on 16 vCPUs (AMD EPYC, Intel Xeon).", "melt, quench and vibrations of the glass with PET-MAD, 6 runs (136 atoms): 2,658 to 3,147 s each on 4 vCPUs (AMD EPYC).", "r²SCAN relaxation of the glass in our DFT code, 6 runs (136 atoms): 67 to 724 s each on 16 vCPUs (AMD EPYC, Intel Xeon).", "levels of the glass in our DFT code, once with HSE06 and twice with dielectric-dependent PBE0, 6 runs (136 atoms): 313 to 885 s each on 16 vCPUs (AMD EPYC, Intel Xeon).", "melt and quench of the film with PET-MAD, 16 runs (172 atoms): 2,345 to 2,972 s each on 4 vCPUs (AMD EPYC).", "relaxation of the sheet on the film with PET-MAD and D3, 16 runs (208 atoms): 515 to 872 s each on 4 vCPUs (AMD EPYC).", "r²SCAN+rVV10 relaxation of the stack in our DFT code, 16 runs (208 atoms): 94 to 367 s each on 16 vCPUs (AMD EPYC, Intel Xeon)."]}